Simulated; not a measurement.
{"material": "amorphous Ge₂₇Te₄₆Se₂₇", "family": "selector and phase-change alloys", "design": {"base": "Te", "second": "Ge", "second_percent": 27, "third": "Se", "third_percent": 27, "fourth": null, "fourth_percent": 0}, "nominal_atomic_percent": {"Ge": 27.0, "Se": 27.0, "Te": 46.0}, "method": "One cell of this glass, which learned potentials quenched from the melt and DFT then relaxed. One cell's values scatter about the glass's. The melts were cooled under a load, which was chosen to bring six trial glasses near their measured densities. So fast a quench leaves more disorder than a real glass has, and the composition may really crystallise or unmix. VASP then calculated the cells in r²SCAN+rVV10 at one k-point, without spin. A cell counts as relaxed if no force is over 0.15 eV/Å. A learned potential proposes how the ions follow a strain or a field, and directions in which it slides are pinned. That can leave one cell's modulus a fifth too high. The moduli are Voigt's averages, an upper bound. Neighbours are counted within 0.4 Å of the sum of their covalent radii but not across four-membered rings, and their means are over the atoms. The mean bond length averages each kind of bond's median. The formation energy is from the elements' crystals and molecules, whose runs had their own cutoff and k-meshes, with no correction. The electrons' responses are plain r²SCAN's. The spectrum is of independent electrons on a finer mesh, with the empty bands raised by HSE06's shift. Tauc's line is fitted where α is 100,000 to 400,000 per cm. The index is at 1550 nm, from that spectrum alone. The index leaves out the defects' absorption, below the Tauc gap or under 0.25 eV in r²SCAN. A nearly gapless cell's index can be a fifth from the others'.", "check_against_measurements": {"summary": "Against measurements on chalcogenide films and glasses, this method's mean error, and its root-mean-square error in a change, were: density 3% low and 4% (32 cases, and 1 with no value); Young's modulus 14% low and 20% (32 cases); index 7% high and 11% (18 cases); dielectric constant κ 4% high and 24% (8 cases, and 2 with no value); Tauc gap 22% low and 29% (27 cases). Over amorphous materials of all sorts, they were 1% high and 2% for 50 bond lengths, and 1% high and 13% for 53 coordination numbers. Between like materials the Tauc gap did no better than predicting no change. There were too few cases to judge dielectric constant κ. No formation energy or thermal conductivity was compared.", "properties": {"density": {"bar": "met", "least_change_taken_as_resolved": "10%"}, "Young's modulus": {"bar": "missed, with an error in a change of 20%, against a bar of 13% and 44% for predicting no change", "least_change_taken_as_resolved": "22%"}, "refractive index": {"bar": "missed, with an error in a change of 11%, against a bar of 3.5% and 22% for predicting no change", "least_change_taken_as_resolved": "13%"}, "mean bond length": {"bar": "missed, with an error in a change of 2.7% among films, against a bar of 2% and 22% for predicting no change", "least_change_taken_as_resolved": "4%"}, "mean coordination number": {"bar": "missed, with an error in a change of 13% (15% among films), against a bar of 10% and 69% for predicting no change", "least_change_taken_as_resolved": "17%"}}, "failed": {"Tauc gap, between like materials": "an error in a change of 29%, against a bar of 9% and 24% for predicting no change"}}, "atoms_in_the_cell": {"Ge": 27, "Se": 27, "Te": 46}, "density_g_per_cm3": 4.854, "youngs_modulus_gpa": 15.34, "mean_coordination": 2.62, "mean_bond_length_angstrom": 2.565, "formation_energy_ev_per_atom": -0.032, "refractive_index": 3.333, "tauc_gap_ev": 0.889, "bulk_modulus_gpa": 12.86, "shear_modulus_gpa": 5.895, "hse06_gap_between_levels_at_gamma_ev": 0.978, "failures": ["It gave no response to a field. Its Born charges missed their sum rule by over 0.1 e an atom, as a stalled run's can, and it is left out."], "structure_from_the_learned_potential": {"cubic_cell_side_angstrom": 14.858, "positions_angstrom": {"Ge": [[13.592, 0.504, 2.958], [13.868, 6.403, 6.102], [3.959, 1.591, 11.745], [0.942, 11.837, 2.232], [0.014, 3.81, 11.435], [12.822, 3.693, 4.836], [8.591, 8.672, 4.922], [12.805, 14.665, 12.903], [6.929, 5.663, 5.834], [12.777, 12.476, 1.139], [4.775, 9.757, 14.056], [2.387, 0.53, 4.912], [9.019, 4.028, 11.113], [2.026, 1.762, 8.394], [1.597, 8.816, 7.001], [2.441, 10.148, 10.196], [1.683, 2.546, 14.545], [3.058, 9.74, 4.469], [7.38, 1.861, 13.709], [11.766, 13.031, 10.405], [5.487, 13.53, 14.228], [4.498, 12.175, 11.201], [8.647, 12.147, 4.978], [10.948, 13.596, 6.889], [7.313, 5.189, 8.905], [5.264, 11.087, 2.193], [12.033, 6.229, 11.047]], "Se": [[0.728, 9.775, 5.032], [4.612, 10.687, 9.354], [5.368, 5.719, 7.67], [11.007, 0.241, 11.196], [4.099, 11.827, 4.245], [9.988, 11.42, 10.143], [8.076, 10.495, 3.444], [5.417, 3.046, 12.981], [3.91, 8.748, 6.485], [0.019, 12.704, 0.079], [11.34, 8.032, 9.722], [13.29, 12.342, 12.026], [14.287, 5.884, 10.359], [9.361, 3.092, 13.213], [13.736, 1.506, 5.279], [7.775, 2.882, 9.414], [1.238, 13.745, 6.158], [3.293, 11.044, 0.514], [11.208, 4.15, 10.21], [10.779, 11.548, 5.733], [6.522, 13.042, 1.509], [12.79, 4.533, 7.059], [2.244, 11.838, 11.863], [6.114, 11.396, 12.822], [1.044, 6.551, 7.335], [6.705, 7.378, 4.231], [0.748, 10.38, 8.588]], "Te": [[1.508, 0.138, 2.515], [9.167, 6.042, 7.21], [5.177, 14.563, 10.343], [7.735, 4.811, 1.391], [12.446, 8.584, 6.326], [13.522, 12.687, 3.651], [8.734, 13.917, 8.34], [7.528, 2.073, 1.434], [14.612, 1.852, 9.704], [2.02, 2.889, 6.025], [14.506, 9.293, 1.917], [14.196, 6.375, 14.242], [6.593, 3.414, 4.606], [12.846, 3.14, 13.005], [11.547, 6.905, 13.565], [3.696, 5.844, 3.598], [13.125, 13.41, 8.207], [2.849, 14.115, 8.207], [8.435, 14.486, 3.988], [0.43, 8.86, 14.156], [2.006, 0.454, 13.031], [8.332, 9.007, 7.514], [10.919, 7.623, 4.219], [11.044, 14.125, 0.195], [7.815, 14.332, 13.007], [14.19, 5.558, 3.636], [9.688, 11.433, 14.235], [11.748, 10.1, 1.004], [2.16, 7.753, 11.154], [10.614, 5.034, 1.558], [10.394, 3.507, 3.875], [8.59, 8.799, 13.68], [4.504, 5.011, 1.08], [3.709, 3.201, 9.704], [7.712, 6.278, 11.198], [14.113, 2.799, 0.58], [4.498, 7.67, 12.571], [3.3, 2.488, 1.713], [5.73, 1.735, 6.656], [6.537, 8.633, 0.759], [10.994, 9.701, 11.761], [10.924, 0.568, 4.997], [4.979, 0.096, 4.629], [7.228, 11.883, 7.23], [3.187, 8.246, 2.316], [2.078, 4.545, 12.935]]}}, "structure_relaxed_by_dft": {"cubic_cell_side_angstrom": 15.049, "positions_angstrom": {"Ge": [[14.13, 0.666, 3.036], [13.967, 6.421, 6.21], [4.076, 1.59, 11.863], [1.016, 12.155, 2.132], [15.002, 4.01, 11.572], [12.973, 3.597, 4.985], [8.794, 8.702, 4.905], [12.974, 14.826, 13.001], [7.159, 5.636, 5.79], [12.957, 12.821, 1.13], [4.744, 9.902, 14.067], [2.644, 0.502, 5.052], [9.174, 4.189, 11.304], [2.026, 1.816, 8.535], [1.418, 9.002, 7.141], [2.472, 10.244, 10.284], [1.703, 2.578, 14.621], [2.903, 9.628, 4.567], [7.457, 1.97, 13.821], [11.809, 13.118, 10.596], [5.517, 13.762, 14.327], [4.522, 12.351, 11.323], [8.962, 12.186, 4.846], [11.2, 13.626, 6.9], [7.585, 5.29, 8.928], [4.995, 11.27, 1.863], [12.162, 6.484, 11.319]], "Se": [[0.664, 10.207, 5.241], [4.585, 10.948, 9.394], [5.614, 5.647, 7.656], [11.179, 0.221, 11.285], [4.342, 11.482, 4.118], [9.933, 11.596, 10.456], [8.298, 10.499, 3.382], [5.53, 3.133, 13.021], [3.764, 8.933, 6.697], [0.015, 13.038, 0.042], [11.399, 8.364, 10.125], [13.359, 12.405, 12.183], [14.419, 6.156, 10.607], [9.427, 3.254, 13.428], [13.961, 1.439, 5.451], [7.991, 3.009, 9.603], [1.3, 13.949, 6.186], [3.155, 11.225, 0.308], [11.348, 4.444, 10.367], [11.081, 11.589, 5.681], [6.428, 13.087, 1.493], [12.986, 4.497, 7.188], [2.283, 11.887, 12.011], [6.175, 11.608, 12.937], [1.001, 6.679, 7.317], [6.891, 7.408, 4.232], [0.591, 10.409, 8.879]], "Te": [[1.794, 0.216, 2.592], [9.397, 6.047, 7.15], [5.193, 14.726, 10.446], [7.757, 4.83, 1.567], [12.56, 8.581, 6.532], [13.854, 13.051, 3.623], [8.943, 13.873, 8.315], [7.619, 2.082, 1.35], [14.837, 2.007, 9.894], [2.133, 2.845, 6.118], [14.708, 9.627, 1.988], [14.292, 6.458, 14.637], [6.696, 3.391, 4.536], [13.007, 3.164, 13.051], [11.681, 6.933, 13.865], [4.05, 5.753, 3.624], [13.243, 13.381, 8.413], [2.695, 14.315, 8.342], [8.643, 14.56, 4.023], [0.366, 8.927, 14.439], [2.122, 0.458, 13.159], [8.484, 9.16, 7.481], [11.133, 7.624, 4.294], [11.17, 14.446, 0.222], [7.923, 14.58, 13.272], [14.293, 5.485, 3.76], [9.75, 11.793, 14.595], [11.902, 10.458, 1.042], [2.333, 7.847, 11.256], [10.605, 5.181, 1.957], [10.527, 3.324, 4.031], [8.683, 9.174, 13.784], [4.611, 5.196, 0.98], [3.839, 3.161, 9.806], [7.885, 6.459, 11.236], [14.29, 2.557, 0.425], [4.804, 7.886, 12.397], [3.324, 2.678, 1.605], [5.935, 1.888, 6.786], [6.143, 9.033, 1.035], [10.951, 9.961, 12.253], [11.236, 0.394, 4.982], [5.242, 14.985, 5.04], [7.454, 11.876, 7.071], [2.314, 7.776, 2.856], [2.06, 4.615, 13.054]]}}, "run_times": ["melt and quench on a learned NEP in LAMMPS, and an anneal on PET-MAD-S 1.6, 6 runs (100 atoms): 746 to 1,008 s each on 4 vCPUs (AMD EPYC).", "r²SCAN+rVV10 relaxation in VASP, 6 runs (100 atoms): 616 to 2,088 s each on 16 vCPUs (AMD EPYC, Intel Xeon).", "r²SCAN response to a field in VASP, 4 runs (100 atoms): 1,910 to 5,613 s each on 16 vCPUs (AMD EPYC, Intel Xeon).", "r²SCAN+rVV10 force constants in VASP, 3 runs (100 atoms): 879 to 3,626 s each on 16 vCPUs (AMD EPYC).", "r²SCAN+rVV10 elastic constants in VASP, 6 runs (100 atoms): 946 to 1,399 s each on 16 vCPUs (AMD EPYC, Intel Xeon).", "HSE06 levels in VASP, 4 runs (100 atoms): 211 to 315 s each on 16 vCPUs (AMD EPYC, Intel Xeon).", "r²SCAN optical spectrum in VASP, 4 runs (100 atoms): 539 to 957 s each on 16 vCPUs (AMD EPYC, Intel Xeon)."]}